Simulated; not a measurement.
{"formula": "K2MnVBr6", "space_group": "P2_1/c", "property": "magnetic ground state among collinear orders", "method": {"name": "r²SCAN+U+rVV10 (U = 1.7 eV on Mn and 1 eV on V)", "program": "dft", "known_error": "On oxides and halides with a U in our tests, it told rightly whether a magnet has a net moment or is an antiferromagnet in 158 of 184, missed measured ordered moments by 0.3 μB on average, and gave an order to 10 of 11 that really have none. Its competing phases and elements may have used any of our builds. Put on one zero, their energies agreed within 0.13 meV per atom in nine of ten, but about one magnetic run in fifty ended in another state."}, "notes": ["The moments are spins alone, and a site's is that within a sphere whose radius is about 0.4 of its atom's shortest bond.", "In our tests on five chlorides and bromides, the gap in r²SCAN with a U was up to 1.5 eV too narrow."], "caution": "Some of these results are doubtful; see the notes after them.", "values": {"magnetic_order": "ferromagnetic", "kind_of_order_is_decided_in_this_method": true, "net_moment_μB_per_formula_unit": 8.0, "magnetisation_T": 0.33, "site_moments_μB": {"Mn": 4.56, "V": 2.63}, "list_of_orders": [{"order": "parallel spins", "energy_meV_per_magnetic_atom": 0}, {"order": "spins opposed in 1/6 of the Mn–V pairs at 5.20 Å, half of the Mn–Mn pairs at 7.20 Å and half at 7.48 Å", "energy_meV_per_magnetic_atom": 1.3}, {"order": "spins opposed in 1/6 of the Mn–V pairs at 5.20 Å, none of the Mn–Mn pairs at 7.20 Å and none at 7.48 Å", "energy_meV_per_magnetic_atom": 1.6}, {"order": "Mn opposed to V (spins opposed in all of the Mn–V pairs at 5.20 Å, none of the Mn–Mn pairs at 7.20 Å and none at 7.48 Å)", "energy_meV_per_magnetic_atom": 8.5}]}, "structure": {"cell": {"a": 7.202, "b": 7.484, "c": 12.653, "beta": 124.64}, "sites": [["K", "4e", 0.2751, 0.0736, 0.7502], ["Mn", "2a", 0, 0, 0], ["V", "2d", 0.5, 0, 0.5], ["Br", "4e", 0.1679, 0.0062, 0.2511], ["Br", "4e", 0.2371, 0.6975, 0.0401], ["Br", "4e", 0.3458, 0.2002, 0.0399]], "relaxed_in": "r²SCAN+U+rVV10 (U = 1.7 eV on Mn and 1 eV on V)", "starting_structure": "a calculated one from the Alexandria database"}, "ground_state": {"method": "r²SCAN+U+rVV10", "program": "dft", "energy_above_hull_meV_per_atom": 32}, "notes_on_the_results": {"notes": ["By their coarse meshes of k-points, the list's energies can be several meV off.", "The pairs that Br bridges at over 140° are Mn–Br–V at 5.20 Å (150 to 154°).", "This is the lowest state found from 21 collinear starts. The list's distances and energies, per Mn or V atom, are from rougher runs with fewer k-points, on the structure relaxed from parallel spins. With the full k-points, and relaxed only where that promised a gain, the best other state of short period (spins opposed in 1/3 of the Mn–V pairs at 5.20 Å, all of Mn–Mn at 7.20 Å and all at 7.48 Å) lies 2.8 meV per Mn or V atom higher. An order that turns over less often, as with two layers up and two down, or unevenly, as with one spin in four, lies closer to parallel spins, at +1.3 meV per Mn or V atom with the full k-points, but isn't counted as the best other state. At least one more order whose period is longer than the shortest in its direction lies closer too, and isn't counted either. The list leaves out further states, from +2.6 up."]}}